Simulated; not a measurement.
{"formula": "CoGa2O4", "space_group": "Imma", "property": "dielectric response", "method": {"name": "r²SCAN+U (U = 2.3 eV on Co) finite displacements for the vibrations and the Born charges, by forces and Berry phases, and PBEsol+U (U = 3.32 eV on Co) perturbation theory for the electronic permittivity, at 0 K, in its magnetic order", "program": "dft", "known_error": "In our tests on magnetic insulators, nearly all with a U, PBEsol's electronic permittivity on its own structures was typically 17% above the measured one (17 crystals, whose mean errors ran from 5 to 40%), and in CrN, where it stood in as it does here, both permittivities were about 35% above those of one measured film."}, "notes": ["The indices and the reflectance, at normal incidence, hold well below the gap and above the vibrations, and the polarisability is by Clausius and Mossotti's relation. A single permittivity is a mean over directions, and the single index and the reflectance follow from the mean electronic permittivity. The principal indices are listed lowest first, and the birefringence is their spread.", "Tensors have x along a and y in the plane of a and b, and a Born tensor is that of the atom at its site's listed position, with a row for each direction of the field. An element's sites are numbered in the structure's order.", "The listed frequencies are harmonic, at Γ and transverse, with each degenerate set given once. Stability away from Γ wasn't calculated.", "The remaining notes are on the crystal's structure and ground state.", "In our tests on oxides, the gap in r²SCAN with a U missed measured ones by 0.5 eV on average, and was about as often too wide as too narrow.", "r²SCAN+U can choose the wrong magnetic order, or give one to a crystal that really has none."], "caution": "Some of these results are doubtful; see the notes after them.", "values": {"static_permittivity": 11.1, "electronic_permittivity": 4.67, "ionic_permittivity": 6.42, "refractive_index": 2.16, "principal_refractive_indices": [2.149, 2.154, 2.179], "birefringence": 0.03, "reflectance_below_the_gap": 0.135, "electronic_polarisability_Å3_per_formula_unit": 9.43, "static_permittivity_tensor": [[11.9, 0, 0], [0, 11.2, 0], [0, 0, 10.1]], "electronic_permittivity_tensor": [[4.64, 0, 0], [0, 4.75, 0], [0, 0, 4.62]], "born_charges_e": [{"site": "Co", "mean": 2.07, "tensor": [[2.17, 0, 0.08], [0, 2.16, 0], [0.11, 0, 1.89]]}, {"site": "Ga1", "mean": 3.25, "tensor": [[3.07, 0, 0], [0, 3.39, 0.05], [0, -0.02, 3.3]]}, {"site": "Ga2", "mean": 3.05, "tensor": [[3.14, 0, 0], [0, 2.97, 0], [0, 0, 3.04]]}, {"site": "O1", "mean": -2.06, "tensor": [[-1.77, 0, 0], [0, -2.31, 0.28], [0, 0.28, -2.09]]}, {"site": "O2", "mean": -2.13, "tensor": [[-2.41, 0, 0.39], [0, -1.95, 0], [0.37, 0, -2.02]]}], "infrared_active_frequencies_cm-1": [138, 151, 181, 183, 185, 214, 331, 336, 337, 364, 375, 385, 399, 407, 447, 534, 537, 579, 611, 693], "permittivity_that_each_adds": [0.06, 0.12, 0.0, 0.13, 0.38, 0.03, 0.13, 0.09, 0.47, 0.0, 1.51, 1.26, 1.24, 0.0, 0.08, 0.01, 0.35, 0.32, 0.24, 0.01], "other_optical_frequencies_cm-1": [141, 204, 207, 211, 216, 314, 324, 325, 334, 348, 416, 456, 487, 494, 511, 569, 600, 622, 714], "highest_polar_longitudinal_frequency_cm-1": 704}, "measured": ["Measured on CoGa2O4 (spinel, Fd-3m): refractive index 1.999 (single crystal, at 600 nm, ellipsometry).", "Measured on CoGa2O4 (spinel, Fd-3m): static permittivity 9.2 (single crystal, 0.2-9.2 GHz).", "Measured on CoGa2O4 (spinel, Fd-3m): static permittivity 9.2."], "structure": {"cell": {"a": 5.794, "b": 5.936, "c": 8.355}, "sites": [["Co", "4c", 0.25, 0.25, 0.25], ["Ga", "4a", 0, 0, 0], ["Ga", "4e", 0, 0.25, 0.6345], ["O", "8h", 0, 0.0043, 0.235], ["O", "8i", 0.2349, 0.25, 0.9978]], "relaxed_in": "r²SCAN+U (U = 2.3 eV on Co)", "starting_structure": "a calculated one from the Alexandria database"}, "ground_state": {"method": "r²SCAN+U", "program": "dft", "energy_above_hull_meV_per_atom": 22, "magnetic_order": "antiferromagnetic"}, "notes_on_the_results": {"notes": ["Perturbation theory here doesn't take r²SCAN with spin, so the electronic permittivity is PBEsol+U's, on the same structure. HSE06 gave no electronic permittivity. The response to a field didn't converge with the k-points of our usual mesh, and no finer one was run. So PBEsol stood in for HSE06, with a U of 3.32 eV on Co. In our tests PBEsol+U's value was 8 to 34% above HSE06's in seven magnets, and 81% in one with a narrow gap, so it doesn't compare well with another crystal's in HSE06.", "Of the 6.42 that the ions add to the mean permittivity, 1.51 comes from the vibration at 375 cm⁻¹ (kinetic energy 64% O and 32% Co), 1.26 from that at 385 cm⁻¹ (60% O and 38% Ga) and 1.24 from that at 399 cm⁻¹ (71% O, 17% Co and 12% Ga). The lowest vibration that adds 0.1 or more is at 151 cm⁻¹ (67% Ga and 25% Co), and adds 0.12. The polar vibrations' mean frequency, weighted by what each adds and taken over inverse squares, is 333 cm⁻¹. That leaves out those under 151 cm⁻¹, which together add only 0.06.", "The lowest optical vibration's kinetic energy is 72% Co and 22% Ga, and the highest one's 100% O.", "The structure's symmetry forbids piezoelectricity.", "For comparison, the crystal was relaxed again and calculated wholly in PBEsol, with a U of 3.32 eV on Co. Its volume there is 0.1% smaller. Its gap on the k-mesh is then 1.04 eV. That gives a mean electronic permittivity of 4.69 and a static one of 11.4, with the lowest vibration at 136 cm⁻¹. That relaxation, and any run in PBEsol with phonons or Berry phases, count in this record's times, but not in its values.", "A separate calculation in HSE06, on the structure that is given, and free to go on to a finer k-mesh, gave a mean electronic permittivity of 3.90.", "The remaining notes are on the crystal's structure and ground state.", "The crystal lies 22 meV per atom above another structure of this formula, one from the Materials Project in space group Fd-3m."]}, "run_times": {"this_property": ["r²SCAN+U finite-difference Γ-point phonons with their ground state (28 atoms, 72 k-points, spin-polarised): 14 min on 16 vCPUs (Intel Xeon).", "r²SCAN+U single point with Berry-phase polarisation, 16 runs (28 atoms, 100 k-points, spin-polarised): 23 s to 2.7 min each on 16 vCPUs (Intel Xeon), summing to 24 min.", "HSE06 single point (28 atoms, 3×3×3 k-mesh, spin-polarised): 6.6 min on 16 vCPUs (Intel Xeon).", "HSE06 DFPT permittivity and Born charges with their ground state (28 atoms, 3×3×3 k-mesh, spin-polarised): 52 min on 32 vCPUs (Intel Xeon).", "PBEsol+U single point, 2 runs (28 atoms, 36 k-points, spin-polarised): 17 to 20 s each on 4 vCPUs (AMD EPYC).", "PBEsol+U single point, 2 runs (28 atoms, 150 k-points, spin-polarised): 15 to 22 s each on 16 vCPUs.", "PBEsol+U search for the lowest filling of the orbitals (28 atoms, 8 k-points, spin-polarised, light settings): 1.8 min on 4 vCPUs (AMD EPYC).", "PBEsol+U single point with band energies, 4 runs (28 atoms, 150 k-points, spin-polarised): from 14 s (bands at 4 k-points) to 33 s (bands at 72 k-points) on 16 vCPUs, summing to 91 s.", "PBEsol+U DFPT permittivity and Born charges with their ground state (28 atoms, 90 k-points, further k-points of its own for the field's response, spin-polarised): 7.3 min on 16 vCPUs (Intel Xeon).", "PBEsol+U relaxation (28 atoms, 36 k-points, spin-polarised, 5 steps): 14 s on 16 vCPUs (AMD EPYC).", "PBEsol+U DFPT Γ-point phonons, permittivity and Born charges with their ground state (28 atoms, 90 k-points, 360-point k-mesh for the field's response in a reduced basis, spin-polarised): 2.2 h on 16 vCPUs (Intel Xeon).", "Together these used 78 vCPU-hours."]}}